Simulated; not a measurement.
{"formula": "ScNb6Cl18", "space_group": "R-3", "property": "relaxed structure and formation energy", "method": {"name": "r²SCAN+rVV10", "program": "dft", "known_error": "On compounds with a large volume per atom in our tests, it missed measured formation enthalpies by 0.06 eV per atom and volumes by 1.7% on average. Its competing phases and elements may have used any of our builds. Put on one zero, their energies agreed within 0.13 meV per atom in nine of ten, but about one magnetic run in fifty ended in another state."}, "notes": ["A learned potential took the relaxation's first steps, and DFT finished it. No distortion of lower symmetry was looked for, except any that an order of spins or orbitals brings, so the crystal may be unstable against one.", "In our tests the cohesive energies of 22 transition metals missed by 0.4 eV per atom on average, and a compound carries its elements' errors in proportion.", "A label such as Cl1 counts that element's sites, in the structure's order.", "Our list of phases has no other structure of this formula, so none was compared.", "Its gap is called direct or indirect in the zone of the magnetic cell, which is twice as large as the crystal's primitive cell and folds its bands.", "r²SCAN+rVV10 can choose the wrong magnetic order, or give one to a crystal that really has none."], "caution": "Some of these results are doubtful; see the notes after them.", "values": {"formation_energy_eV_per_atom": -1.766, "energy_above_hull_meV_per_atom": 5, "cohesive_energy_eV_per_atom": 4.5, "band_gap_eV": 0.28, "gap_is_direct": false, "least_direct_gap_eV": 0.31, "density_g_per_cm3": 3.41, "volume_Å3_per_atom": 24.19, "magnetic_order": "antiferromagnetic", "kind_of_order_is_decided_in_this_method": true, "net_moment_μB_per_formula_unit": 0.0, "dimensions_of_bonding": 3, "is_polar": false, "nearest_neighbours_Å": {"Nb–Cl": 2.43, "Sc–Cl": 2.5}, "neighbours": {"Sc": "6 Cl at 2.50 Å [ScCl₆ octahedron]", "Nb": "5 Cl (1 at 2.43, 3 at 2.44 and 1 at 2.63 Å) and 4 Nb at 2.95 Å", "Cl1": "1 Sc at 2.50 Å and 1 Nb at 2.63 Å (Sc–Cl–Nb 135°)", "Cl2": "2 Nb at 2.44 Å (74° apart)", "Cl3": "2 Nb at 2.43 and 2.44 Å (75° apart)"}, "lowest_mixture_of_other_formulas": [{"formula": "Nb3Cl8", "space_group": "P-3m1", "share_of_atoms": 0.44, "formation_energy_eV_per_atom": -1.655, "structure_is_from": "the Materials Project"}, {"formula": "Nb3Cl7", "space_group": "Cmce", "share_of_atoms": 0.4, "formation_energy_eV_per_atom": -1.604, "structure_is_from": "the Materials Project"}, {"formula": "ScCl3", "space_group": "R-3", "share_of_atoms": 0.16, "formation_energy_eV_per_atom": -2.51, "structure_is_from": "the Materials Project"}], "energy_above_that_mixture_meV_per_atom": 5}, "structure": {"cell": {"a": 9.166, "c": 24.938}, "sites": [["Sc", "3a", 0, 0, 0], ["Nb", "18f", 0.0449, 0.204, 0.5483], ["Cl", "18f", 0.0311, 0.2375, 0.9425], ["Cl", "18f", 0.0491, 0.2447, 0.1678], ["Cl", "18f", 0.0514, 0.2363, 0.3884]], "relaxed_in": "r²SCAN+rVV10", "before_relaxation": {"source": "a guess, made by putting other elements into another crystal's structure, and relaxing or resizing it with learned potentials", "space_group": "R-3", "cell": {"a": 9.348, "c": 24.939}, "sites": [["Sc", "3a", 0, 0, 0], ["Nb", "18f", 0.0473, 0.2012, 0.5483], ["Cl", "18f", 0.0208, 0.2305, 0.9424], ["Cl", "18f", 0.0483, 0.2539, 0.1674], ["Cl", "18f", 0.0538, 0.2336, 0.3883]]}}, "notes_on_the_results": {"notes": ["The hull is built from a list of measured and predicted phases of these elements, in the same method. Most of those were relaxed by a learned potential and then loosely by DFT, which in a few left the potential's cell as it was. Unlike the crystal, the competing phases and elements weren't searched for opposed orders of spins that no one atom holds, which could lower some of them.", "Through its 6 Cl, Sc shares corners with 6 Nb. Through its 5 Cl, Nb shares corners with 1 Sc and 4 Nb (Nb–Cl–Nb 74 to 75°).", "The formation energy is relative to hcp Sc (ferromagnetic in r²SCAN+rVV10, unlike the real metal; the moments lower that metal by about 40 meV per Sc atom), bcc Nb and Cl₂ molecules.", "The relaxed crystal is itself among the listed phases, one built by analogy with a form of LuNb₆Cl₁₈.", "Each spin is spread over several atoms or lies between them. The spin density's absolute value adds up to 1.15 μB per formula unit, and the moments within atomic spheres, without their signs, to 0.62. The state that counts as parallel spins has a net moment of 1.00 μB per formula unit.", "In r²SCAN+rVV10, a gap as narrow as this crystal's is often half the real one, or less."]}, "run_times": {"relaxation_and_ground_state": ["The learned potential PET-MAD, first guess at the structure, which DFT may not use (25 atoms): 17 s on 4 vCPUs (Intel Xeon).", "r²SCAN+rVV10 single point, 6 runs (25 atoms): from 10 s (16 k-points, spin-polarised) to 52 s (50 k-points, spin-polarised, light settings) on 16 vCPUs (Intel Xeon), summing to 2.1 min.", "r²SCAN+rVV10 relaxation (25 atoms, 50 k-points, spin-polarised, 5 steps): 28 s on 16 vCPUs (Intel Xeon).", "r²SCAN+rVV10 single point, 7 runs (spin-polarised): from 28 s (25 atoms, 2×2×2 k-mesh, light settings) to 4.7 min (50 atoms, 32 k-points) on 4 vCPUs (Intel Xeon), summing to 13 min.", "r²SCAN+rVV10 single point, 6 runs (50 atoms, spin-polarised): from 43 s to 3.9 min (both of those: 32 k-points) on 16 vCPUs (Intel Xeon), summing to 12 min.", "r²SCAN+rVV10 single point with band energies, 2 runs (50 atoms, 32 k-points, spin-polarised): 1.8 min (bands at 48 k-points) and 3.3 min (bands at 33 k-points) on 16 vCPUs (Intel Xeon).", "Together these used 6.1 vCPU-hours."]}}